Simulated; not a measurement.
{"formula": "ScZnIn", "space_group": "P6_3mc", "property": "plasma frequency and Fermi velocity", "method": {"name": "r²SCAN", "program": "The DFT code and BoltzTraP2 26.3.1", "known_error": "In our tests on 28 metals, its plasma frequencies missed the measured ones by 13% in the median and were mostly too high, most of all in the magnets Fe and FeSn, at 1.7 and 2.6 times the measured."}, "notes": ["BoltzTraP2 interpolated the bands from 162 irreducible k-points. The sums over the Fermi surface are at 300 K, without spin–orbit coupling. The plasma frequency is Drude's, unscreened. All electrons are taken to have one mean free path λ, which isn't calculated. Correlations that make electrons heavier are left out."], "structure": {"cell": {"a": 4.492, "c": 6.896}, "sites": [["Sc", "2a", 0, 0, 0], ["Zn", "2b", "1/3", "2/3", 0.1873], ["In", "2b", "1/3", "2/3", 0.7759]], "relaxed_in": "r²SCAN", "starting_structure": "a calculated one, made by putting other elements into a structure from the Materials Project or the Crystallography Open Database and relaxing it with the learned potential PET-OMat"}, "values": {"plasma_frequency_eV": 2.38, "rms_fermi_velocity_1e5_m_per_s": 5.06, "resistivity_times_mean_free_path_1e-16_ohm_m2": 44.9, "lowest_plasma_frequency_eV": 1.65, "highest_plasma_frequency_eV": 2.67, "resistivity_times_mean_free_path_along_best_axis_1e-16_ohm_m2": 36.1, "resistivity_times_mean_free_path_along_worst_axis_1e-16_ohm_m2": 87.5}, "ground_state": {"method": "r²SCAN", "program": "dft", "energy_above_hull_meV_per_atom": 0, "magnetic_order": "none"}, "notes_on_the_results": {"notes": ["The plasma frequency is 2.67 eV in the ab plane and 1.65 along c, with a root mean square of 2.38. On their own k-mesh, these sums have 0.17 states per eV and atom at the Fermi level.", "The resistivity times λ is 36.1 × 10⁻¹⁶ Ω m² in the ab plane and 87.5 along c, with a harmonic mean of 44.9."]}, "run_times": {"this_property": ["r²SCAN single point with band energies, 2 runs (6 atoms, 486 k-points): 17 s (bands at 64 k-points) and 24 s (bands at 162 k-points) on 4 vCPUs (AMD EPYC).", "r²SCAN single point with band energies (6 atoms, 486 k-points, bands at 320 k-points): 12 s on 16 vCPUs (AMD EPYC).", "BoltzTraP2, band interpolation and Boltzmann transport, 2 runs (6 atoms): 3 s (4 bands, 64 irreducible k-points) and 6 s (6 bands, 162 irreducible k-points) on 4 vCPUs (AMD EPYC).", "Together these used 6.5 vCPU-minutes."]}}